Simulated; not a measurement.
{"formula": "Pb3(PO4)2", "space_group": "C2/c", "property": "refractive index and optical absorption", "method": {"name": "r²SCAN with spin–orbit coupling, by independent particles, with the shift that would give HSE06's gap without the coupling, and without excitons, local fields or phonons", "program": "dft", "known_error": "In our tests it missed 15 measured gaps of compounds of Tl, Pb or Bi by 0.4 eV on average, mostly too low, and eight refractive indices were 4% too high."}, "notes": ["Each transition is smeared by 0.1 eV, which limits how well an onset is placed.", "Local fields would lower the index and the absorption most for light polarised perpendicular to its layers. In our tests on four layered semiconductors, that index less the one within the layers was 0.2 to 0.6 too high, so a large birefringence may be half the real one, and a small one many times too small or of the wrong sign.", "The remaining notes are on the crystal's structure and ground state.", "The gap in r²SCAN+rVV10 is typically 20 to 30% too narrow, by our tests.", "With spin–orbit coupling a gap in r²SCAN+rVV10 is usually too narrow, so it needn't be nearer the real one than the gap without."], "structure": {"cell": {"a": 13.748, "b": 5.689, "c": 9.337, "beta": 102.5}, "sites": [["Pb", "4e", 0, 0.2124, 0.25], ["Pb", "8f", 0.1839, 0.3089, 0.6498], ["P", "8f", 0.103, 0.2486, 0.9473], ["O", "8f", 0.011, 0.2288, 0.5814], ["O", "8f", 0.1351, 0.4699, 0.8713], ["O", "8f", 0.1447, 0.2767, 0.1148], ["O", "8f", 0.1465, 0.0289, 0.8876]], "relaxed_in": "r²SCAN+rVV10", "starting_structure": "a measured one from the Crystallography Open Database"}, "values": {"refractive_index_at_long_wavelengths": 2.05, "electronic_permittivity": 4.21, "refractive_index_at_589_nm": 2.1, "refractive_index_at_589_nm_by_polarisation": {"at 32° from a": 2.09, "along b": 2.1, "at 20° from c": 2.12}, "birefringence_at_long_wavelengths": 0.032, "birefringence_at_589_nm": 0.037, "abbe_number": 28, "onset_of_direct_absorption_at_1_per_μm_eV": 4.56, "onset_above_band_gap_eV": 0.17, "onset_of_direct_absorption_at_10_per_μm_eV": 5.17, "direct_absorption_at_589_nm_per_μm": 0, "efficiency_of_an_ideal_solar_cell_0.5_μm_thick_by_direct_absorption_percent": 0.0}, "measured": ["Measured: refractive index 1.97.", "Measured: refractive index 1.9994 (single crystal, at 486 nm, in the basal plane).", "Measured: refractive index 1.9702 (single crystal, at 589 nm, in the basal plane).", "Measured: refractive index 1.9549 (single crystal, at 687 nm, in the basal plane)."], "ground_state": {"method": "r²SCAN+rVV10", "program": "dft", "energy_above_hull_meV_per_atom": 0, "magnetic_order": "none"}, "notes_on_the_results": {"notes": ["Every transition is moved up by 0.76 eV, which without the coupling would make the least direct gap 5.00 eV, as in HSE06. The coupling narrows r²SCAN's least direct gap by 0.44 eV, to 3.80 eV, which the shift makes 4.56 eV. It narrows r²SCAN's band gap by 0.43 eV, and the same change turns the 4.83 eV in HSE06 into 4.39 eV.", "The polarisations' onsets lie close together: their spread, from where one reaches 1 per μm to where all do, is 0.02 eV.", "Up to 12 eV, the mean ε₂, smoothed by 0.1 eV, has peaks of 4.8 at 6.5 eV and 5.4 at 8.6 eV.", "Without the coupling, by the same functional and shift, absorption would reach 1 per μm at 5.00 eV, which is 0.17 eV above its band gap of 4.83 eV; the index at 589 nm would be 2.06; the Abbe number would be 33.2; a film's efficiency would be 0.0%."]}, "run_times": {"this_property": ["r²SCAN single point (26 atoms, 30 k-points): 16 s on 4 vCPUs (AMD EPYC).", "r²SCAN single point (26 atoms, 120 k-points): 14 s on 16 vCPUs (AMD EPYC).", "r²SCAN single point with band energies, 3 runs (26 atoms, 30 k-points): from 7 s (bands at 15 k-points) to 17 s (bands at 86 k-points) on 16 vCPUs (AMD EPYC), summing to 39 s.", "HSE06 single point with band energies (26 atoms, 16 k-points, bands at 11 k-points): 30 s on 16 vCPUs (AMD EPYC).", "r²SCAN+SOC single point with band energies (26 atoms, 30 k-points, with a search for the band edges over many further k-points): 23 s on 16 vCPUs (AMD EPYC).", "r²SCAN+SOC single point with independent-particle optics (26 atoms, 72 k-points, 576-point k-mesh for the optics, 354 bands): 9.1 min on 16 vCPUs (AMD EPYC).", "r²SCAN single point with independent-particle optics (26 atoms, 72 k-points, 576-point k-mesh for the optics, 177 bands): 66 s on 16 vCPUs (AMD EPYC).", "r²SCAN single point with independent-particle optics (26 atoms, 50 k-points, 177 bands, k·p interpolation between the k-points): 2.5 min on 4 vCPUs (AMD EPYC).", "Together these used 3.4 vCPU-hours."]}}